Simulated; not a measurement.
{"formula": "Sb3O4F", "space_group": "Cc", "property": "Mössbauer parameters", "of": {"nucleus": "121Sb"}, "method": {"name": "r²SCAN", "program": "dft", "known_error": "In our tests its isomer shifts missed 16 measured ones by 0.5 mm/s on average, and its quadrupole couplings missed 83 measured ones of various elements, three of them Sb's, by 10% in the median."}, "notes": ["The parameters are for atoms at rest. Velocities are for the γ ray of 37.13 keV. The coupling is eQVzz, for the ground level's tabulated quadrupole moment Q of −543 mb (Stone, IAEA, INDC(NDS)-0833, 2021). A site's number counts its element's sites in the structure's order.", "The isomer shift is against InSb, from the density at the nucleus by a straight line that is fitted to the measured shifts of 16 sites. In our tests that line put InSb itself at +0.47 mm/s, and not at zero. How well it ranks similar crystals hasn't been tested.", "Spin–orbit coupling is left out, which can move the gradients at and beside Sb. In our tests it moved some heavy elements' by next to nothing, and Bi's in Bi₂Se₃ by over half.", "The remaining notes are on the crystal's structure and ground state.", "The gap in r²SCAN is typically 20 to 30% too narrow, by our tests."], "caution": "The crystal's structure or ground state is in some doubt; see the notes after the results.", "values": {"sites": {"Sb1": {"isomer_shift_mm_per_s": -5.19, "quadrupole_coupling_mm_per_s": 15.78, "Vzz_1e21_V_per_m2": -36.0, "asymmetry": 0.24, "Vzz_axis": "at 45° to its shortest bond (to O)"}, "Sb2": {"isomer_shift_mm_per_s": -3.9, "quadrupole_coupling_mm_per_s": 17.68, "Vzz_1e21_V_per_m2": -40.3, "asymmetry": 0.42, "Vzz_axis": "at 45° to its shortest bond (to O)"}, "Sb3": {"isomer_shift_mm_per_s": -2.71, "quadrupole_coupling_mm_per_s": 13.98, "Vzz_1e21_V_per_m2": -31.9, "asymmetry": 0.1, "Vzz_axis": "at 54° to its shortest bond (to O)"}}, "mean_isomer_shift_mm_per_s": -3.93}, "structure": {"cell": {"a": 21.511, "b": 4.947, "c": 5.643, "beta": 108.16}, "sites": [["Sb", "4a", 0, 0.1915, 0], ["Sb", "4a", 0.15, 0.2987, 0.5151], ["Sb", "4a", 0.3514, 0.2453, 0.8802], ["O", "4a", 0.0509, 0.0646, 0.3547], ["O", "4a", 0.105, 0.5524, 0.6766], ["O", "4a", 0.3693, 0.0787, 0.5915], ["O", "4a", 0.4407, 0.3789, 0.0342], ["F", "4a", 0.2141, 0.3969, 0.0221]], "relaxed_in": "r²SCAN", "starting_structure": "a calculated one from the Materials Project"}, "ground_state": {"method": "r²SCAN", "program": "dft", "energy_above_hull_meV_per_atom": 26, "magnetic_order": "none"}, "notes_on_the_results": {"notes": ["By Löwdin's projections, Sb1's valence shell holds 1.74 s and 1.83 p electrons, of which the p orbital along the axis of Vzz holds 0.81 electrons, and the two across it 0.51 each on average; Sb2's valence shell holds 1.70 s and 1.81 p electrons, of which the p orbital along the axis of Vzz holds 0.84 electrons, and the two across it 0.49 each on average; Sb3's valence shell holds 1.68 s and 1.90 p electrons, of which the p orbital along the axis of Vzz holds 0.85 electrons, and the two across it 0.53 each on average. These counts move charge from anions to cations, so they compare only between sites with like neighbours, and to about 0.03 electron. In our tests such counts followed large changes of a gradient, but not always those of about 10%. In a few test crystals an s electron was worth about −19 mm/s of shift, and a p electron +1.", "The remaining notes are on the crystal's structure and ground state.", "The crystal's relaxation moved far from the starting structure.", "Another structure of this formula, one from the Materials Project in space group P2/c, whose strongest bonds, judged by their lengths, form a three-dimensional network, lies 11 meV per atom below the crystal."]}, "run_times": {"this_property": ["r²SCAN single point with electric field gradients (16 atoms, 144 k-points): 8 s on 16 vCPUs (AMD EPYC).", "r²SCAN single point (16 atoms, 144 k-points): 35 s on 16 vCPUs (Intel Xeon).", "Together these used 11 vCPU-minutes."]}}